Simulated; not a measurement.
{"formula": "Sc4Ag3Sn", "space_group": "P4/mmm", "property": "Mössbauer parameters", "of": {"nucleus": "119Sn"}, "method": {"name": "r²SCAN", "program": "dft", "known_error": "In our tests its isomer shifts missed 27 measured ones by 0.12 mm/s on average, and its splittings were typically a quarter off, and too large for tin(II)."}, "notes": ["The parameters are for atoms at rest. Velocities are for the γ ray of 23.87 keV. The splitting has the sign of eQVzz, for the excited level's tabulated quadrupole moment Q of −132 mb (Stone, IAEA, INDC(NDS)-0833, 2021).", "The isomer shift is against CaSnO₃ or SnO₂, from the density at the nucleus by a straight line that is fitted to the measured shifts of 27 sites. How well it ranks similar crystals hasn't been tested.", "Spin–orbit coupling is left out, which can move the gradients at and beside Sn. In our tests it moved some heavy elements' by next to nothing, and Bi's in Bi₂Se₃ by over half."], "values": {"sites": {"Sn": {"isomer_shift_mm_per_s": 1.82, "quadrupole_splitting_mm_per_s": 0.11, "Vzz_1e21_V_per_m2": -1.33, "asymmetry": 0, "Vzz_axis": "along c"}}}, "structure": {"cell": {"a": 4.876, "c": 6.936}, "sites": [["Sc", "4i", 0, 0.5, 0.241], ["Ag", "1a", 0, 0, 0], ["Ag", "1b", 0, 0, 0.5], ["Ag", "1c", 0.5, 0.5, 0], ["Sn", "1d", 0.5, 0.5, 0.5]], "relaxed_in": "r²SCAN", "starting_structure": "a calculated one from the Alexandria database"}, "ground_state": {"method": "r²SCAN", "program": "dft", "energy_above_hull_meV_per_atom": 45, "magnetic_order": "none"}, "notes_on_the_results": {"notes": ["By Löwdin's projections, Sn's valence shell holds 1.47 s and 3.63 p electrons, of which the p orbital along the axis of Vzz holds 1.19 electrons, and the two across it 1.22 each on average. These counts move charge from anions to cations, so they compare only between sites with like neighbours, and to about 0.03 electron. In our tests an imbalance of under 0.2 electron followed the gradient poorly. In a few test crystals an s electron was worth about +3.6 mm/s of shift, and a p electron −0.4."]}, "run_times": {"this_property": ["r²SCAN single point with electric field gradients (8 atoms, 2,304 k-points): 13 s on 16 vCPUs (AMD EPYC).", "r²SCAN single point with electric field gradients (8 atoms, 1,134 k-points): 20 s on 4 vCPUs (AMD EPYC).", "r²SCAN single point (8 atoms, 490 k-points): 14 s on 4 vCPUs (AMD EPYC).", "Together these used 5.7 vCPU-minutes."]}}